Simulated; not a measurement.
{"formula": "SrAg5", "space_group": "P6/mmm", "property": "electric field gradients and quadrupole couplings", "method": {"name": "r²SCAN", "program": "dft", "known_error": "In our tests on 74 crystals, 83 quadrupole couplings of various elements lay typically 10% from the measured ones, and within 25% four times in five, though small ones can be far off."}, "notes": ["The gradients are for atoms at rest. Vzz is the tensor's principal value of largest size. A coupling is the size of eQVzz/h, for the isotope's tabulated quadrupole moment Q (Stone, IAEA, INDC(NDS)-0833, 2021). A site's number counts its element's sites in the structure's order."], "caution": "Some of these results are doubtful; see the notes after them.", "values": {"sites": {"Sr": {"Vzz_1e21_V_per_m2": 4.66, "asymmetry": 0.0, "Vzz_axis": "along c", "isotope": "87Sr", "quadrupole_coupling_size_MHz": 34.3, "highest_NQR_line_MHz": 5.72}, "Ag1": {"Vzz_1e21_V_per_m2": -8.59, "asymmetry": 0.0}, "Ag2": {"Vzz_1e21_V_per_m2": 8.68, "asymmetry": 0.77}}}, "structure": {"cell": {"a": 5.705, "c": 4.604}, "sites": [["Sr", "1a", 0, 0, 0], ["Ag", "2c", "1/3", "2/3", 0], ["Ag", "3g", 0.5, 0, 0.5]], "relaxed_in": "r²SCAN", "starting_structure": "a measured one from the Crystallography Open Database"}, "ground_state": {"method": "r²SCAN", "program": "dft", "energy_above_hull_meV_per_atom": 0, "magnetic_order": "none"}, "notes_on_the_results": {"notes": ["At Ag1 and Ag2, a coarser mesh of k-points may change the gradient by up to a quarter, or by 0.04 × 10²¹ V/m² where it is small."]}, "run_times": {"this_property": ["r²SCAN single point with electric field gradients (6 atoms, 4,050 k-points): 5 s on 16 vCPUs (AMD EPYC).", "r²SCAN single point with electric field gradients (6 atoms, 1,694 k-points): 19 s on 4 vCPUs (Intel Xeon).", "Together these used 2.6 vCPU-minutes."]}}